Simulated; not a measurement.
{"formula": "Nb4CuGaC2", "space_group": "P-6m2", "property": "relaxed structure and formation energy", "method": {"name": "r²SCAN", "program": "dft", "known_error": "On alloys and other crystals with few anions or none in our tests, it missed measured formation enthalpies by 0.05 eV per atom and volumes by 1.5% on average. Its competing phases and elements may have used any of our builds. Put on one zero, their energies agreed within 0.13 meV per atom in nine of ten, but about one magnetic run in fifty ended in another state."}, "notes": ["A learned potential took the relaxation's first steps, and DFT finished it. No distortion of lower symmetry was looked for, except any that an order of spins or orbitals brings, so the crystal may be unstable against one.", "The hull is built from a list of measured and predicted phases of these elements, in the same method. Most of those were relaxed by a learned potential and then loosely by DFT, which in a few left the potential's cell as it was.", "In our tests the cohesive energies of 22 transition metals missed by 0.4 eV per atom on average, and a compound carries its elements' errors in proportion.", "The states at the Fermi level are averaged over about 0.1 eV.", "A label such as Nb1 counts that element's sites, in the structure's order.", "Our list of phases has no other structure of this formula, so none was compared."], "structure": {"cell": {"a": 3.146, "c": 13.242}, "sites": [["Nb", "2g", 0, 0, 0.3362], ["Nb", "2h", "1/3", "2/3", 0.1532], ["Cu", "1a", 0, 0, 0], ["Ga", "1d", "1/3", "2/3", 0.5], ["C", "2i", "2/3", "1/3", 0.2429]], "relaxed_in": "r²SCAN", "before_relaxation": {"source": "a calculated one from the Open Quantum Materials Database", "space_group": "P-6m2", "cell": {"a": 3.161, "c": 13.365}, "sites": [["Nb", "2g", 0, 0, 0.3369], ["Nb", "2h", "1/3", "2/3", 0.1548], ["Cu", "1a", 0, 0, 0], ["Ga", "1d", "1/3", "2/3", 0.5], ["C", "2i", "2/3", "1/3", 0.2444]]}}, "values": {"formation_energy_eV_per_atom": -0.437, "energy_above_hull_meV_per_atom": 107, "cohesive_energy_eV_per_atom": 6.4, "band_gap_eV": 0.0, "states_at_fermi_level_per_eV_per_atom": 0.42, "unenhanced_sommerfeld_coefficient_mJ_per_K2_per_mol_of_atoms": 0.99, "density_g_per_cm3": 7.74, "volume_Å3_per_atom": 14.18, "magnetic_order": "none", "dimensions_of_bonding": 3, "is_polar": false, "nearest_neighbours_Å": {"Nb–C": 2.17, "Nb–Cu": 2.72, "Nb–Ga": 2.83}, "neighbours": {"Nb1": "3 C at 2.20 Å, 3 Ga at 2.83 Å and 9 Nb (3 at 3.03 and 6 at 3.15 Å)", "Nb2": "3 C at 2.17 Å, 3 Cu at 2.72 Å and 9 Nb (3 at 3.03 and 6 at 3.15 Å)", "Cu": "6 Nb at 2.72 Å and 6 Cu at 3.15 Å [distorted anticuboctahedron]", "Ga": "6 Nb at 2.83 Å and 6 Ga at 3.15 Å [anticuboctahedron]", "C": "6 Nb (3 at 2.17 and 3 at 2.20 Å) [CNb₆ octahedron]"}, "lowest_mixture_of_other_formulas": [{"formula": "Nb3GaC", "space_group": "Cmcm", "share_of_atoms": 0.5, "formation_energy_eV_per_atom": -0.582, "structure_is_from": "OQMD"}, {"formula": "Nb6C5", "space_group": "C2/m", "share_of_atoms": 0.275, "formation_energy_eV_per_atom": -0.699, "structure_is_from": "the Materials Project"}, {"formula": "Cu", "share_of_atoms": 0.125}, {"formula": "Nb2GaC", "space_group": "P6_3/mmc", "share_of_atoms": 0.1, "formation_energy_eV_per_atom": -0.604, "structure_is_from": "the Materials Project"}], "energy_above_that_mixture_meV_per_atom": 107}, "notes_on_the_results": {"notes": ["Through its 3 C, each Nb shares edges with 3 Nb, and corners with 9 Nb (Nb–C–Nb 91 to 179°). That count leaves out Cu and Ga.", "The formation energy is relative to bcc Nb, fcc Cu, α-Ga and graphite.", "No lower state came from starting with parallel spins."]}, "run_times": {"relaxation_and_ground_state": ["The learned potential PET-MAD, first guess at the structure, which DFT may not use (8 atoms): 14 s on 4 vCPUs (AMD EPYC).", "r²SCAN single point, 5 runs (8 atoms): from 7 s (363 k-points, light settings) to 18 s (1,024 k-points) on 4 vCPUs (Intel Xeon), summing to 61 s.", "r²SCAN relaxation (8 atoms, 432 k-points, 5 steps): 16 s on 4 vCPUs (Intel Xeon).", "r²SCAN single point with band energies (8 atoms, 441 k-points, bands at 164 k-points): 40 s on 4 vCPUs (Intel Xeon).", "Together these used 8.7 vCPU-minutes."]}}